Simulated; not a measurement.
{"formula": "Sr4Mg3Ir2", "space_group": "C2/m", "property": "Bader charges", "method": {"name": "r²SCAN, with Bader's analysis of the density", "program": "our DFT code", "known_error": "In our tests on over 100 crystals, our DFT code's and VASP's mean charges of an element differed by 0.01 e in the median, and by about 0.3 e at most, in perchlorates, where our DFT code's match a calculation with all the electrons."}, "notes": ["Sites are numbered by element in the order of the structure's list, and are given only where an element's atoms differ by 0.05 e or more.", "A Bader charge is not an oxidation state: in a salt it's usually smaller, and in an alloy it also counts how the atoms share the space.", "Our own script averages the atoms' charges, and gives any maximum of the density on a bond between two like atoms of a non-metal or metalloid to those atoms.", "Electrons between the atoms, as in an electride, count as an atom's unless the density has a maximum there.", "The values leave out spin–orbit coupling."], "values": {"mean_charges_e": {"Sr": 1.1, "Mg": 0.7, "Ir": -3.25}, "charges_of_unlike_sites_e": {"Mg1": 1.27, "Mg2": 0.41}, "mean_basin_volumes_Å3": {"Sr": 27.0, "Mg": 21.6, "Ir": 49.2}}, "structure": {"cell": {"a": 16.94, "b": 4.278, "c": 7.953, "beta": 109.77}, "sites": [["Sr", "4i", 0.2274, 0, 0.1717], ["Sr", "4i", 0.4241, 0, 0.6524], ["Mg", "2a", 0, 0, 0], ["Mg", "4i", 0.0944, 0, 0.7479], ["Ir", "4i", 0.4037, 0, 0.0512]], "relaxed_in": "r²SCAN", "starting_structure": "a calculated one from the Alexandria database"}, "ground_state": {"method": "r²SCAN", "program": "our DFT code", "energy_above_hull_meV_per_atom": 58, "magnetic_order": "none"}, "run_times": {"this_property": ["Our DFT code, r²SCAN single point with Bader charges (9 atoms, 405 k-points): 12 s on 16 vCPUs (AMD EPYC)."]}}